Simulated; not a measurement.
{"formula": "Ba2Fe4CP3", "space_group": "Amm2", "property": "plasma frequency and Fermi velocity", "method": {"name": "r²SCAN", "program": "The DFT code and BoltzTraP2 26.3.1", "known_error": "In our tests on 28 metals, its plasma frequencies missed the measured ones by 13% in the median and were mostly too high, most of all in the magnets Fe and FeSn, at 1.7 and 2.6 times the measured."}, "notes": ["BoltzTraP2 interpolated the bands from 276 irreducible k-points. The sums over the Fermi surface are at 300 K, without spin–orbit coupling. The plasma frequency is Drude's, unscreened. All electrons are taken to have one mean free path λ, which isn't calculated. Correlations that make electrons heavier are left out.", "These are the figures of the magnetic order that is given, and can change much with that order.", "The remaining notes are on the crystal's structure and ground state.", "r²SCAN puts the magnetic metals Cr, Fe and Co too low in energy beside many of their compounds, so one that has been made can seem unstable, most of all where that element is among its competing phases.", "r²SCAN can give a metal moments that are too large, or that the real one lacks, and can choose the wrong order."], "values": {"plasma_frequency_eV": 1.45, "rms_fermi_velocity_1e5_m_per_s": 2.1, "resistivity_times_mean_free_path_1e-16_ohm_m2": 53.4, "lowest_plasma_frequency_eV": 0.92, "highest_plasma_frequency_eV": 2.1, "resistivity_times_mean_free_path_along_best_axis_1e-16_ohm_m2": 26.2, "resistivity_times_mean_free_path_along_worst_axis_1e-16_ohm_m2": 120}, "structure": {"cell": {"a": 5.304, "b": 5.394, "c": 12.479}, "sites": [["Ba", "2a", 0, 0, 0], ["Ba", "2b", 0.5, 0, 0.5024], ["Fe", "8f", 0.2388, 0.2412, 0.7419], ["C", "2a", 0, 0, 0.683], ["P", "2a", 0, 0, 0.3474], ["P", "2b", 0.5, 0, 0.1492], ["P", "2b", 0.5, 0, 0.8397]], "relaxed_in": "r²SCAN", "starting_structure": "a calculated one, made by putting other elements into a structure from the Materials Project or the Crystallography Open Database and relaxing it with the learned potential PET-OMat"}, "ground_state": {"method": "r²SCAN", "program": "dft", "energy_above_hull_meV_per_atom": 104, "magnetic_order": "antiferromagnetic"}, "notes_on_the_results": {"notes": ["The plasma frequency is 2.10 eV along b, 1.01 along c and 0.92 along a, with a root mean square of 1.45. On their own k-mesh, these sums have 0.32 states per eV and atom at the Fermi level.", "The resistivity times λ is 26.2 × 10⁻¹⁶ Ω m² along b, 104 along c and 120 along a, with a harmonic mean of 53.4."]}, "run_times": {"this_property": ["r²SCAN single point with band energies, 5 runs (20 atoms, 288 k-points, spin-polarised): from 58 s (bands at 52 k-points) to 2.4 min (bands at 320 k-points) on 16 vCPUs (AMD EPYC), summing to 8.4 min.", "BoltzTraP2, band interpolation and Boltzmann transport, 3 runs (20 atoms, 14 bands): from 5 s (52 irreducible k-points) to 6 s (276 irreducible k-points) on 4 vCPUs (AMD EPYC), summing to 16 s.", "Together these used 2.3 vCPU-hours."]}}